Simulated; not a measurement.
{"formula": "Zn4SeS3", "space_group": "P-43m", "property": "point defect", "of": {"defect": "S on Se's site"}, "method": {"name": "r²SCAN supercell at one k-point, searched from several starting structures in PBEsol, corrected for its size, and set against HSE06's band edges, with the energies of the states that are stable or nearly so from a larger supercell of 96 atoms", "program": "VASP 6.6.1, with our DFT code for the band edges and the permittivity, and pydefect 0.10.1 for the correction", "known_error": "This sort of defect wasn't checked systematically, but donors' levels deeper than 0.1 eV were 0.4 eV from measured ones on average, and anion vacancies' 0.6 eV; formation energies were 0.5 eV off for Schottky and Frenkel pairs, nearly all in halides, and a like calculation of neutral oxygen vacancies was 0.8 eV off; those tests had no larger supercell."}, "notes": ["An electron that might trap itself beside it wasn't sought. Only the nearest neighbours are listed, so longer bonds may be left out. HSE06 often makes so wide a gap too narrow, by a few tenths of an eV or, in the widest, by over 2 eV, so levels may lie further from one edge or both than is given, and one just inside the true gap may be missed. The edges' error also passes into the formation energies of charged states, and of those with a shallow or localised carrier.", "The remaining notes are on the crystal's structure and ground state.", "The gap in r²SCAN is typically 20 to 30% too narrow, by our tests."], "caution": "Some of these results are doubtful; see the notes after them.", "values": {"host_band_gap_eV": 3.03, "stable_charges": [0], "transition_levels": [], "formation_energy_with_fermi_level_at_valence_band_top_eV": {"0": -0.05}, "formation_energy_with_fermi_level_in_mid_gap_eV": -0.05, "growth_for_these_energies": {"favours_the_defect": "most", "chemical_potentials_from_elements_at_0_K_eV": {"S": -1.96, "Se": -1.7}, "in_equilibrium_with": ["the phases into which the crystal would decompose, in its place", "solid ZnS from the Materials Project"]}}, "structure": {"cell": {"a": 5.459}, "sites": [["Zn", "4e", 0.2563, 0.2563, 0.2563], ["Se", "1a", 0, 0, 0], ["S", "3c", 0, 0.5, 0.5]], "relaxed_in": "r²SCAN", "starting_structure": "an ordered model of a disordered alloy, made by putting other elements into a structure from the Materials Project or the Crystallography Open Database and relaxing it with the learned potential PET-OMat"}, "ground_state": {"method": "r²SCAN", "program": "our DFT code", "energy_above_hull_meV_per_atom": 8, "magnetic_order": "none"}, "notes_on_the_results": {"notes": ["Charges from +2 to −2 were calculated, in a supercell of 48 atoms whose images lie 9.5 Å apart. There, at one mean-value k-point, away from Γ, VASP relaxed 16 defect structures with PBEsol, and then, with r²SCAN, the best at each charge that the defect held. A relaxation stops, often at its first step in the second functional, once it is predicted to gain under 4 meV more in the first or 8 meV in the second, and that gain is counted. One that runs out of steps may have up to 50 meV left. The size correction (after Kumagai and Oba) uses a static permittivity of 8.8.", "Aligned by the mean electrostatic potential, HSE06's valence-band top lies 0.42 eV below r²SCAN's, and its conduction-band bottom 0.21 eV above r²SCAN's, whose gap is 2.40 eV with the supercell's settings. Unless it is said below, a deep level stays put while those edges move, so its depth changes by that edge's shift.", "With r²SCAN, VASP also relaxed the states that are stable or nearly so in a larger supercell, of 96 atoms whose images lie 13.4 Å apart, and corrected them likewise. That changed their energies by 0.00 eV at 0. The results include those changes, while the structures and any other state's energy are the first cell's. Counting from the valence-band top, the first cell alone gave no level in the gap.", "The defect is neutral at every Fermi level, with no level in the gap.", "At a charge of 0, it has 4 Zn at 2.34 Å, where Se had 4 Zn at 2.42 Å.", "These energies put the crystal 8 meV per atom above its competing phases of other formulas, which is within the functional's error, so it is taken as level with them, which narrows the chemical potentials' range or fixes them.", "With the Fermi level at the valence-band top, the formation energy is 1.03 eV at a charge of +2, 4.43 eV at −1 and 7.15 eV at −2. By these runs those charges are never stable, and in a larger cell the defect may not keep them.", "When neutral it costs about nothing, so it mixes freely with the host."]}, "run_times": {"this_property": ["Our DFT code, r²SCAN single point (8 atoms, 54 k-points): 4 s on 4 vCPUs (AMD EPYC).", "Our DFT code, HSE06 single point with band energies (8 atoms, 54 k-points, bands at 1 k-point): 17 s on 16 vCPUs (AMD EPYC).", "Our DFT code, r²SCAN single point with band energies (8 atoms, 108 k-points, bands at 4 k-points): 7 s on 4 vCPUs (AMD EPYC).", "Our DFT code, r²SCAN DFPT Γ-point phonons, permittivity and Born charges with their ground state (8 atoms, 5×5×5 k-mesh, 5×5×5 k-mesh for the density and further k-points of its own for the field's response): 19 s on 16 vCPUs (AMD EPYC).", "pydefect, finite-size charge corrections, 17 runs: 2 to 3 s each on 4 vCPUs (AMD EPYC), summing to 36 s.", "Its runs, timed or not, include those on the perfect crystal, and any on an element, but not those behind its hull of competing phases."]}}